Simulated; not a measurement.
{"series": "On HfF₄(100), MCl₃ hands one Cl to one Hf atom, and leaves with one of the surface's halogen atoms", "what_changes": "the central atom M", "about": "These values are gathered from the members' own records, and the series may have further members that aren't given here. A pair of members is compared in the methods that have both. The methods disagree on it if two put it in opposite orders, each by more than any stated margin, and it's otherwise too close to tell if one is within that margin. Signs are counted likewise. A percentage is null where the mean size is within the margin. Agreement between methods doesn't show that they're right.", "quantities": [{"quantity": "the barrier from the lowest earlier minimum on the surface to the saddle, in eV", "methods_and_checks": ["A model of a step in thermal atomic layer etching. Materials and reagents are varied systematically, so this pair needn't be a known or workable etch. A star marks what is bound to the surface. Each gas is the one written molecule, though some would condense or form dimers, as those of Al and Ga do strongly. Plane-wave PAW DFT on slabs in the DFT code, with no zero-point terms. A learned potential proposed the structures, r²SCAN+rVV10 converged them, and any other method is a single point on those. This sort missed our check against the temperatures at which chlorosilanes begin to exchange Cl for F on fluoride powders, which tests only an order. Over 14 cases, the path's highest point over the free reagent in r²SCAN+rVV10 put 16 of 22 like pairs (73%) in the measured order, where the mark was 75% and chance gives 50%. No other reagent or sort of surface was tested. Si(CH₃)₄, which doesn't react, lay above SiCl₄ on 5 of the 5 fluorides that have both values, where the mark was 5 of 6. No single step's measured barrier was found. RPBE has no dispersion term, so can put a state that dispersion binds, as it does a large adsorbed molecule, far too high. The methods' agreement is therefore also counted without it. A search with twice the effort and another seed led DFT to a highest saddle or a product over 0.1 eV lower in 8 of 28 repeated cases (by up to 1.19 eV), and to another sort of outcome in 3. On bare oxides alone, it found a lower one in 4 of 7. "], "members": [{"member": "Al", "note": "F* + AlCl₃ → Cl* + AlFCl₂. Al goes to a terminal F of the same Hf atom. In r²SCAN+rVV10 this path's own products lie 1.5 eV above the saddle.", "r²SCAN+rVV10": 0.33, "HSE06-D3(BJ)": 0.33, "rev-vdW-DF2": 0.34, "RPBE": 0.34, "ωB97M-V": 0.34}, {"member": "B", "note": "F* + BCl₃ → Cl* + BFCl₂. B goes to a terminal F of the same Hf atom.", "r²SCAN+rVV10": 0.29, "HSE06-D3(BJ)": 0.27, "rev-vdW-DF2": 0.25, "RPBE": 0.14, "ωB97M-V": 0.28}, {"member": "Ga", "note": "F* + GaCl₃ → Cl* + GaFCl₂. Ga goes to a terminal F of the same Hf atom. The Ga–F bond is already made at the path's start, and its forming may have a barrier. In r²SCAN+rVV10 this path's own products lie 1.5 eV above the saddle.", "r²SCAN+rVV10": 0.45, "HSE06-D3(BJ)": 0.49, "rev-vdW-DF2": 0.46, "RPBE": 0.54, "ωB97M-V": 0.43}], "agreement": {"margin": 0.03, "all methods but RPBE": {"on_each_member's_sign": {"agree": 3, "disagree": 0}, "on_each_pair's_order": {"agree": 3, "disagree": 0}}, "all methods": {"on_each_member's_sign": {"agree": 3, "disagree": 0}, "on_each_pair's_order": {"agree": 3, "disagree": 0}}, "HSE06-D3(BJ) against r²SCAN+rVV10": {"on_each_member's_sign": {"agree": 3, "disagree": 0}, "on_each_pair's_order": {"agree": 3, "disagree": 0}, "mean_difference": 0.00667, "mean_absolute_difference_as_percent_of_the_mean_size": 5.6, "mean_absolute_difference_in_changes_between_members_as_percent_of_their_mean_size": 37.5}, "rev-vdW-DF2 against r²SCAN+rVV10": {"on_each_member's_sign": {"agree": 3, "disagree": 0}, "on_each_pair's_order": {"agree": 3, "disagree": 0}, "mean_difference": -0.00667, "mean_absolute_difference_as_percent_of_the_mean_size": 5.6, "mean_absolute_difference_in_changes_between_members_as_percent_of_their_mean_size": 31.2}, "ωB97M-V against r²SCAN+rVV10": {"on_each_member's_sign": {"agree": 3, "disagree": 0}, "on_each_pair's_order": {"agree": 3, "disagree": 0}, "mean_difference": -0.00667, "mean_absolute_difference_as_percent_of_the_mean_size": 3.7, "mean_absolute_difference_in_changes_between_members_as_percent_of_their_mean_size": 18.8}, "RPBE against r²SCAN+rVV10": {"on_each_member's_sign": {"agree": 3, "disagree": 0}, "on_each_pair's_order": {"agree": 3, "disagree": 0}, "mean_difference": -0.0167, "mean_absolute_difference_as_percent_of_the_mean_size": 23.4, "mean_absolute_difference_in_changes_between_members_as_percent_of_their_mean_size": 150.0}}}, {"quantity": "the largest rise on the whole way from the reactants to the products, any desorption included, in eV", "methods_and_checks": ["A model of a step in thermal atomic layer etching. Materials and reagents are varied systematically, so this pair needn't be a known or workable etch. A star marks what is bound to the surface. Each gas is the one written molecule, though some would condense or form dimers, as those of Al and Ga do strongly. Plane-wave PAW DFT on slabs in the DFT code, with no zero-point terms. A learned potential proposed the structures, r²SCAN+rVV10 converged them, and any other method is a single point on those. This sort missed our check against the temperatures at which chlorosilanes begin to exchange Cl for F on fluoride powders, which tests only an order. Over 14 cases, the path's highest point over the free reagent in r²SCAN+rVV10 put 16 of 22 like pairs (73%) in the measured order, where the mark was 75% and chance gives 50%. No other reagent or sort of surface was tested. Si(CH₃)₄, which doesn't react, lay above SiCl₄ on 5 of the 5 fluorides that have both values, where the mark was 5 of 6. No single step's measured barrier was found. RPBE has no dispersion term, so can put a state that dispersion binds, as it does a large adsorbed molecule, far too high. The methods' agreement is therefore also counted without it. A search with twice the effort and another seed led DFT to a highest saddle or a product over 0.1 eV lower in 8 of 28 repeated cases (by up to 1.19 eV), and to another sort of outcome in 3. On bare oxides alone, it found a lower one in 4 of 7. "], "members": [{"member": "Al", "note": "F* + AlCl₃ → Cl* + AlFCl₂. Al goes to a terminal F of the same Hf atom. In r²SCAN+rVV10 this path's own products lie 1.5 eV above the saddle. In r²SCAN+rVV10 it is the leaving molecule's desorption (with any later settling of the surface), after the exchange, from the most strongly bound state that a separate search found, into which no path was calculated. Along the path alone it's 2.04 eV.", "r²SCAN+rVV10": 2.22, "HSE06-D3(BJ)": 2.0, "rev-vdW-DF2": 1.7, "RPBE": 0.53, "ωB97M-V": 2.18}, {"member": "B", "note": "F* + BCl₃ → Cl* + BFCl₂. B goes to a terminal F of the same Hf atom. In r²SCAN+rVV10 it is the leaving molecule's desorption (with any later settling of the surface), after the exchange, from the most strongly bound state that a separate search found, into which no path was calculated. Along the path alone it's 0.29 eV.", "r²SCAN+rVV10": 0.73, "HSE06-D3(BJ)": 0.58, "rev-vdW-DF2": 0.48, "RPBE": 0.68, "ωB97M-V": 0.72}, {"member": "Ga", "note": "F* + GaCl₃ → Cl* + GaFCl₂. Ga goes to a terminal F of the same Hf atom. The Ga–F bond is already made at the path's start, and its forming may have a barrier. In r²SCAN+rVV10 this path's own products lie 1.5 eV above the saddle.", "r²SCAN+rVV10": 1.96, "HSE06-D3(BJ)": 1.83, "rev-vdW-DF2": 1.57, "RPBE": 0.69, "ωB97M-V": 1.95}], "agreement": {"margin": 0.03, "all methods but RPBE": {"on_each_member's_sign": {"agree": 3, "disagree": 0}, "on_each_pair's_order": {"agree": 3, "disagree": 0}}, "all methods": {"on_each_member's_sign": {"agree": 3, "disagree": 0}, "on_each_pair's_order": {"agree": 0, "disagree": 2, "too_close_to_tell": 1}}, "HSE06-D3(BJ) against r²SCAN+rVV10": {"on_each_member's_sign": {"agree": 3, "disagree": 0}, "on_each_pair's_order": {"agree": 3, "disagree": 0}, "mean_difference": -0.167, "mean_absolute_difference_as_percent_of_the_mean_size": 10.2, "mean_absolute_difference_in_changes_between_members_as_percent_of_their_mean_size": 6.0}, "rev-vdW-DF2 against r²SCAN+rVV10": {"on_each_member's_sign": {"agree": 3, "disagree": 0}, "on_each_pair's_order": {"agree": 3, "disagree": 0}, "mean_difference": -0.387, "mean_absolute_difference_as_percent_of_the_mean_size": 23.6, "mean_absolute_difference_in_changes_between_members_as_percent_of_their_mean_size": 18.1}, "ωB97M-V against r²SCAN+rVV10": {"on_each_member's_sign": {"agree": 3, "disagree": 0}, "on_each_pair's_order": {"agree": 3, "disagree": 0}, "mean_difference": -0.02, "mean_absolute_difference_as_percent_of_the_mean_size": 1.2, "mean_absolute_difference_in_changes_between_members_as_percent_of_their_mean_size": 2.0}, "RPBE against r²SCAN+rVV10": {"on_each_member's_sign": {"agree": 3, "disagree": 0}, "on_each_pair's_order": {"agree": 0, "disagree": 2, "too_close_to_tell": 1}, "mean_difference": -1.0, "mean_absolute_difference_as_percent_of_the_mean_size": 61.3, "mean_absolute_difference_in_changes_between_members_as_percent_of_their_mean_size": 110.1}}}, {"quantity": "the saddle's energy from the gas, in eV", "methods_and_checks": ["A model of a step in thermal atomic layer etching. Materials and reagents are varied systematically, so this pair needn't be a known or workable etch. A star marks what is bound to the surface. Each gas is the one written molecule, though some would condense or form dimers, as those of Al and Ga do strongly. Plane-wave PAW DFT on slabs in the DFT code, with no zero-point terms. A learned potential proposed the structures, r²SCAN+rVV10 converged them, and any other method is a single point on those. This sort missed our check against the temperatures at which chlorosilanes begin to exchange Cl for F on fluoride powders, which tests only an order. Over 14 cases, the path's highest point over the free reagent in r²SCAN+rVV10 put 16 of 22 like pairs (73%) in the measured order, where the mark was 75% and chance gives 50%. No other reagent or sort of surface was tested. Si(CH₃)₄, which doesn't react, lay above SiCl₄ on 5 of the 5 fluorides that have both values, where the mark was 5 of 6. No single step's measured barrier was found. RPBE has no dispersion term, so can put a state that dispersion binds, as it does a large adsorbed molecule, far too high. The methods' agreement is therefore also counted without it. A search with twice the effort and another seed led DFT to a highest saddle or a product over 0.1 eV lower in 8 of 28 repeated cases (by up to 1.19 eV), and to another sort of outcome in 3. On bare oxides alone, it found a lower one in 4 of 7. "], "members": [{"member": "Al", "note": "F* + AlCl₃ → Cl* + AlFCl₂. Al goes to a terminal F of the same Hf atom. In r²SCAN+rVV10 this path's own products lie 1.5 eV above the saddle.", "r²SCAN+rVV10": -1.47, "HSE06-D3(BJ)": -1.38, "rev-vdW-DF2": -1.08, "RPBE": -0.05, "ωB97M-V": -1.45}, {"member": "B", "note": "F* + BCl₃ → Cl* + BFCl₂. B goes to a terminal F of the same Hf atom.", "r²SCAN+rVV10": -0.31, "HSE06-D3(BJ)": -0.24, "rev-vdW-DF2": -0.13, "RPBE": 0.68, "ωB97M-V": -0.33}, {"member": "Ga", "note": "F* + GaCl₃ → Cl* + GaFCl₂. Ga goes to a terminal F of the same Hf atom. The Ga–F bond is already made at the path's start, and its forming may have a barrier. In r²SCAN+rVV10 this path's own products lie 1.5 eV above the saddle.", "r²SCAN+rVV10": -0.92, "HSE06-D3(BJ)": -0.77, "rev-vdW-DF2": -0.52, "RPBE": 0.58, "ωB97M-V": -0.93}], "agreement": {"margin": 0.03, "all methods but RPBE": {"on_each_member's_sign": {"agree": 3, "disagree": 0}, "on_each_pair's_order": {"agree": 3, "disagree": 0}}, "all methods": {"on_each_member's_sign": {"agree": 1, "disagree": 2}, "on_each_pair's_order": {"agree": 3, "disagree": 0}}, "HSE06-D3(BJ) against r²SCAN+rVV10": {"on_each_member's_sign": {"agree": 3, "disagree": 0}, "on_each_pair's_order": {"agree": 3, "disagree": 0}, "mean_difference": 0.103, "mean_absolute_difference_as_percent_of_the_mean_size": 11.5, "mean_absolute_difference_in_changes_between_members_as_percent_of_their_mean_size": 6.9}, "rev-vdW-DF2 against r²SCAN+rVV10": {"on_each_member's_sign": {"agree": 3, "disagree": 0}, "on_each_pair's_order": {"agree": 3, "disagree": 0}, "mean_difference": 0.323, "mean_absolute_difference_as_percent_of_the_mean_size": 35.9, "mean_absolute_difference_in_changes_between_members_as_percent_of_their_mean_size": 19.0}, "ωB97M-V against r²SCAN+rVV10": {"on_each_member's_sign": {"agree": 3, "disagree": 0}, "on_each_pair's_order": {"agree": 3, "disagree": 0}, "mean_difference": -0.00333, "mean_absolute_difference_as_percent_of_the_mean_size": 1.9, "mean_absolute_difference_in_changes_between_members_as_percent_of_their_mean_size": 3.4}, "RPBE against r²SCAN+rVV10": {"on_each_member's_sign": {"agree": 1, "disagree": 2}, "on_each_pair's_order": {"agree": 3, "disagree": 0}, "mean_difference": 1.3, "mean_absolute_difference_as_percent_of_the_mean_size": 144.8, "mean_absolute_difference_in_changes_between_members_as_percent_of_their_mean_size": 44.0}}}, {"quantity": "the adsorption energy, in eV", "methods_and_checks": ["A model of a step in thermal atomic layer etching. Materials and reagents are varied systematically, so this pair needn't be a known or workable etch. A star marks what is bound to the surface. Each gas is the one written molecule, though some would condense or form dimers, as those of Al and Ga do strongly. Plane-wave PAW DFT on slabs in the DFT code, with no zero-point terms. A learned potential proposed the structures, r²SCAN+rVV10 converged them, and any other method is a single point on those. This sort missed our check against the temperatures at which chlorosilanes begin to exchange Cl for F on fluoride powders, which tests only an order. Over 14 cases, the path's highest point over the free reagent in r²SCAN+rVV10 put 16 of 22 like pairs (73%) in the measured order, where the mark was 75% and chance gives 50%. No other reagent or sort of surface was tested. Si(CH₃)₄, which doesn't react, lay above SiCl₄ on 5 of the 5 fluorides that have both values, where the mark was 5 of 6. No single step's measured barrier was found. RPBE has no dispersion term, so can put a state that dispersion binds, as it does a large adsorbed molecule, far too high. The methods' agreement is therefore also counted without it. A search with twice the effort and another seed led DFT to a highest saddle or a product over 0.1 eV lower in 8 of 28 repeated cases (by up to 1.19 eV), and to another sort of outcome in 3. On bare oxides alone, it found a lower one in 4 of 7. "], "members": [{"member": "Al", "note": "F* + AlCl₃ → Cl* + AlFCl₂. The gas is bound as an adduct, by its Al to the surface's F.", "r²SCAN+rVV10": -1.8, "HSE06-D3(BJ)": -1.71, "rev-vdW-DF2": -1.42, "RPBE": -0.39, "ωB97M-V": -1.79}, {"member": "B", "note": "F* + BCl₃ → Cl* + BFCl₂.", "r²SCAN+rVV10": -0.6, "HSE06-D3(BJ)": -0.5, "rev-vdW-DF2": -0.37, "RPBE": 0.53, "ωB97M-V": -0.61}, {"member": "Ga", "note": "F* + GaCl₃ → Cl* + GaFCl₂. The gas is bound as an adduct, by its Ga to the surface's F.", "r²SCAN+rVV10": -1.37, "HSE06-D3(BJ)": -1.26, "rev-vdW-DF2": -0.98, "RPBE": 0.05, "ωB97M-V": -1.36}], "agreement": {"margin": 0.03, "all methods but RPBE": {"on_each_member's_sign": {"agree": 3, "disagree": 0}, "on_each_pair's_order": {"agree": 3, "disagree": 0}}, "all methods": {"on_each_member's_sign": {"agree": 1, "disagree": 2}, "on_each_pair's_order": {"agree": 3, "disagree": 0}}, "HSE06-D3(BJ) against r²SCAN+rVV10": {"on_each_member's_sign": {"agree": 3, "disagree": 0}, "on_each_pair's_order": {"agree": 3, "disagree": 0}, "mean_difference": 0.1, "mean_absolute_difference_as_percent_of_the_mean_size": 8.0, "mean_absolute_difference_in_changes_between_members_as_percent_of_their_mean_size": 1.7}, "rev-vdW-DF2 against r²SCAN+rVV10": {"on_each_member's_sign": {"agree": 3, "disagree": 0}, "on_each_pair's_order": {"agree": 3, "disagree": 0}, "mean_difference": 0.333, "mean_absolute_difference_as_percent_of_the_mean_size": 26.5, "mean_absolute_difference_in_changes_between_members_as_percent_of_their_mean_size": 13.3}, "ωB97M-V against r²SCAN+rVV10": {"on_each_member's_sign": {"agree": 3, "disagree": 0}, "on_each_pair's_order": {"agree": 3, "disagree": 0}, "mean_difference": 0.00333, "mean_absolute_difference_as_percent_of_the_mean_size": 0.8, "mean_absolute_difference_in_changes_between_members_as_percent_of_their_mean_size": 1.7}, "RPBE against r²SCAN+rVV10": {"on_each_member's_sign": {"agree": 1, "disagree": 2}, "on_each_pair's_order": {"agree": 3, "disagree": 0}, "mean_difference": 1.32, "mean_absolute_difference_as_percent_of_the_mean_size": 105.0, "mean_absolute_difference_in_changes_between_members_as_percent_of_their_mean_size": 24.2}}}, {"quantity": "the reaction energy, in eV", "methods_and_checks": ["A model of a step in thermal atomic layer etching. Materials and reagents are varied systematically, so this pair needn't be a known or workable etch. A star marks what is bound to the surface. Each gas is the one written molecule, though some would condense or form dimers, as those of Al and Ga do strongly. Plane-wave PAW DFT on slabs in the DFT code, with no zero-point terms. A learned potential proposed the structures, r²SCAN+rVV10 converged them, and any other method is a single point on those. This sort missed our check against the temperatures at which chlorosilanes begin to exchange Cl for F on fluoride powders, which tests only an order. Over 14 cases, the path's highest point over the free reagent in r²SCAN+rVV10 put 16 of 22 like pairs (73%) in the measured order, where the mark was 75% and chance gives 50%. No other reagent or sort of surface was tested. Si(CH₃)₄, which doesn't react, lay above SiCl₄ on 5 of the 5 fluorides that have both values, where the mark was 5 of 6. No single step's measured barrier was found. RPBE has no dispersion term, so can put a state that dispersion binds, as it does a large adsorbed molecule, far too high. The methods' agreement is therefore also counted without it. A search with twice the effort and another seed led DFT to a highest saddle or a product over 0.1 eV lower in 8 of 28 repeated cases (by up to 1.19 eV), and to another sort of outcome in 3. On bare oxides alone, it found a lower one in 4 of 7. "], "members": [{"member": "Al", "note": "F* + AlCl₃ → Cl* + AlFCl₂.", "r²SCAN+rVV10": 0.0, "HSE06-D3(BJ)": -0.01, "rev-vdW-DF2": 0.01, "RPBE": 0.14, "ωB97M-V": 0.0}, {"member": "B", "note": "F* + BCl₃ → Cl* + BFCl₂.", "r²SCAN+rVV10": -0.37, "HSE06-D3(BJ)": -0.39, "rev-vdW-DF2": -0.3, "RPBE": -0.18, "ωB97M-V": -0.39}, {"member": "Ga", "note": "F* + GaCl₃ → Cl* + GaFCl₂.", "r²SCAN+rVV10": 0.59, "HSE06-D3(BJ)": 0.57, "rev-vdW-DF2": 0.59, "RPBE": 0.69, "ωB97M-V": 0.59}], "agreement": {"margin": 0.03, "all methods but RPBE": {"on_each_member's_sign": {"agree": 2, "disagree": 0, "too_close_to_tell": 1}, "on_each_pair's_order": {"agree": 3, "disagree": 0}}, "all methods": {"on_each_member's_sign": {"agree": 2, "disagree": 0, "too_close_to_tell": 1}, "on_each_pair's_order": {"agree": 3, "disagree": 0}}, "HSE06-D3(BJ) against r²SCAN+rVV10": {"on_each_member's_sign": {"agree": 2, "disagree": 0, "too_close_to_tell": 1}, "on_each_pair's_order": {"agree": 3, "disagree": 0}, "mean_difference": -0.0167, "mean_absolute_difference_as_percent_of_the_mean_size": 5.2, "mean_absolute_difference_in_changes_between_members_as_percent_of_their_mean_size": 1.0}, "rev-vdW-DF2 against r²SCAN+rVV10": {"on_each_member's_sign": {"agree": 2, "disagree": 0, "too_close_to_tell": 1}, "on_each_pair's_order": {"agree": 3, "disagree": 0}, "mean_difference": 0.0267, "mean_absolute_difference_as_percent_of_the_mean_size": 8.3, "mean_absolute_difference_in_changes_between_members_as_percent_of_their_mean_size": 7.3}, "ωB97M-V against r²SCAN+rVV10": {"on_each_member's_sign": {"agree": 2, "disagree": 0, "too_close_to_tell": 1}, "on_each_pair's_order": {"agree": 3, "disagree": 0}, "mean_difference": -0.00667, "mean_absolute_difference_as_percent_of_the_mean_size": 2.1, "mean_absolute_difference_in_changes_between_members_as_percent_of_their_mean_size": 2.1}, "RPBE against r²SCAN+rVV10": {"on_each_member's_sign": {"agree": 2, "disagree": 0, "too_close_to_tell": 1}, "on_each_pair's_order": {"agree": 3, "disagree": 0}, "mean_difference": 0.143, "mean_absolute_difference_as_percent_of_the_mean_size": 44.8, "mean_absolute_difference_in_changes_between_members_as_percent_of_their_mean_size": 9.4}}}]}